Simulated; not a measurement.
{"formula": "Nb6PtGe", "space_group": "Pm-3", "property": "Bader charges", "method": {"name": "r²SCAN, with Bader's analysis of the density", "program": "our DFT code", "known_error": "In our tests on over 100 crystals, our DFT code's and VASP's mean charges of an element differed by 0.01 e in the median, and by about 0.3 e at most, in perchlorates, where our DFT code's match a calculation with all the electrons."}, "notes": ["A Bader charge is not an oxidation state: in a salt it's usually smaller, and in an alloy it also counts how the atoms share the space.", "Our own script averages the atoms' charges, and gives any maximum of the density on a bond between two like atoms of a non-metal or metalloid to those atoms.", "Electrons between the atoms, as in an electride, count as an atom's unless the density has a maximum there.", "The values leave out spin–orbit coupling."], "caution": "The crystal's structure or ground state is in some doubt; see the notes after the results.", "values": {"mean_charges_e": {"Nb": 0.54, "Pt": -2.05, "Ge": -1.18}, "mean_basin_volumes_Å3": {"Nb": 15.9, "Pt": 22.8, "Ge": 19.5}}, "structure": {"cell": {"a": 5.161}, "sites": [["Nb", "6f", 0.2485, 0, 0.5], ["Pt", "1a", 0, 0, 0], ["Ge", "1b", 0.5, 0.5, 0.5]], "relaxed_in": "r²SCAN", "starting_structure": "a calculated one from the Materials Project"}, "ground_state": {"method": "r²SCAN", "program": "our DFT code", "energy_above_hull_meV_per_atom": 63, "magnetic_order": "ferromagnetic", "kind_of_order_is_decided_in_this_method": false}, "notes_on_the_results": {"notes": ["The remaining notes are on the crystal's structure and ground state.", "The magnetic order is undecided, since the lowest states are too close to rank with confidence. DFT often gives a metal weak moments that the real one lacks, so this one's may not be real."]}, "run_times": {"this_property": ["Our DFT code, r²SCAN single point with Bader charges (8 atoms, 686 k-points, spin-polarised): 48 s on 4 vCPUs (AMD EPYC)."]}}